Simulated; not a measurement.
{"formula": "Mn2O3F", "space_group": "Amm2", "property": "lattice thermal conductivity", "of": {"temperature_K": 300}, "method": {"name": "the phonons' Boltzmann equation with three-phonon, four-phonon and isotope scattering but none by spins, and wave-like tunnelling between branches, on forces from r²SCAN+U", "program": "The DFT code, phono3py 4.13 and FourPhonon 1.3, with our own scripts for the force constants", "known_error": "In our test of r²SCAN near 300 K on 44 crystals that are bonded in three dimensions, it lay typically 13% above single crystals' measured values and 50% above polycrystals', and one in ten was off by a factor of 2. None of those was a metal or a magnet, or held hydrogen."}, "notes": ["The conductivity is a mean over directions, for the perfect lattice as it is at 0 K, whether or not that survives to this temperature.", "The force constants were fitted to the forces in 118 randomly displaced supercells, with Born charges found by perturbation theory with PBEsol+U, on the crystal as relaxed in that, with a U of 3.9 eV on Mn.", "The forces are those of the antiferromagnetic state that was calculated, at 0 K. Heat that the spins carry is left out, and so is their scattering of phonons. That scattering would lower the lattice's part, above all where the spins are disordered. In our test at 300 K, MnF₂, MnO and MnTe, and NiO and Fe₂O₃ with a U, came out at 0.7 to 1.4 times their measured conductivities, but Cr₂O₃ at 3.4 times.", "The strongest bonds set the cubic forces' share, which says little of a loosely held atom.", "The carriers' medians are weighted by the heat that each mode carries, and that of the free path needn't be the product of the other two. These medians follow whichever modes still carry the heat, so more scattering can raise them.", "The carriers' speed along a direction is only its part that way, and the figures that name no direction are of the mean.", "Branches are counted from the lowest at each wavevector.", "The phonons' mesh has 2,142 wavevectors, and a listed mode's share of the heat is that of all its equivalent wavevectors together. The modes nearest Γ also stand for the longer waves that the mesh misses, so their shares, and those of the lowest frequencies, depend on the mesh.", "Tunnelling between branches is in the conductivity, and is left out of the shares of the heat and of the medians.", "The grains' walls are taken to scatter every phonon. The values by axis within one grain include tunnelling.", "The crystal is taken as perfectly ordered, and any mixing of its elements on one kind of site, as in a solid solution, would usually lower the conductivity, and greatly if their masses differ widely.", "An element's sites are numbered in the order in which the structure lists them.", "The heat capacity and the diffusivity too are the vibrations' alone.", "Wavevectors q are in the reciprocal axes of the conventional cell.", "The remaining notes are on the crystal's structure and ground state.", "In our tests on oxides, the gap in r²SCAN with a U missed measured ones by 0.5 eV on average, and was about as often too wide as too narrow.", "r²SCAN+U can choose the wrong magnetic order, or give one to a crystal that really has none."], "values": {"conductivity_W_per_m_K": 25, "conductivity_by_axis_W_per_m_K": {"a": 40, "b": 28, "c": 6.5}, "isotopically_pure_conductivity_W_per_m_K": 25, "conductivity_in_100_nm_grains_W_per_m_K": 16, "conductivity_by_axis_within_one_100_nm_grain_W_per_m_K": {"a": 27, "b": 16, "c": 4.0}, "frequency_below_which_heat_is_carried_in_100_nm_grains_cm-1": {"50%": 154, "90%": 328}, "percent_of_heat_by_the_lowest_three_branches_in_100_nm_grains": 60, "lattice_thermal_diffusivity_mm2_per_s": 8.5, "isochoric_heat_capacity_MJ_per_m3_K": 2.97, "heat_carriers": {"median_free_path_nm": 42, "median_speed_km_per_s": 4.5, "median_lifetime_ps": 9.0, "percent_of_heat_capacity_that_carries_half_the_heat": 2.1}, "heat_carriers_along_the_best_direction": {"median_speed_km_per_s": 3.8, "median_lifetime_ps": 6.6, "percent_of_heat_capacity_that_carries_half_the_heat": 2.1}, "heat_carriers_along_the_worst_direction": {"median_speed_km_per_s": 2.1, "median_lifetime_ps": 11, "percent_of_heat_capacity_that_carries_half_the_heat": 0.64}, "frequency_below_which_heat_is_carried_cm-1": {"50%": 117, "90%": 264}, "percent_of_heat_by_frequency_cm-1": {"0 to 50": 12, "50 to 100": 31, "100 to 150": 21, "150 to 200": 14, "200 to 250": 10, "250 to 300": 5, "300 to 350": 3, "350 to 400": 1, "over 400": 4}, "percent_of_heat_by_branch": {"1": 17, "2": 30, "3": 25, "4": 8, "5": 5, "6": 5, "7 to 18": 9}, "modes_that_carry_the_most_heat": [{"branch": 3, "at": "q = (0, 1/9, 1/7)", "equivalent_wavevectors": 4, "frequency_cm-1": 63, "speed_km_per_s": 9.6, "lifetime_ps": 39, "percent_of_heat": 2.9}, {"branch": 3, "at": "q = (1/17, 0, 0)", "equivalent_wavevectors": 2, "frequency_cm-1": 62, "speed_km_per_s": 9.0, "lifetime_ps": 54, "percent_of_heat": 2.2}, {"branch": 3, "at": "q = (1/17, 1/9, 1/7)", "equivalent_wavevectors": 8, "frequency_cm-1": 86, "speed_km_per_s": 8.5, "lifetime_ps": 21, "percent_of_heat": 2.1}, {"branch": 2, "at": "q = (0, 1/9, 0)", "equivalent_wavevectors": 2, "frequency_cm-1": 30, "speed_km_per_s": 5.0, "lifetime_ps": 180, "percent_of_heat": 1.9}, {"branch": 3, "at": "q = (0, 1/9, 0)", "equivalent_wavevectors": 2, "frequency_cm-1": 61, "speed_km_per_s": 10, "lifetime_ps": 45, "percent_of_heat": 1.9}, {"branch": 3, "at": "q = (1/17, 0, 1/7)", "equivalent_wavevectors": 4, "frequency_cm-1": 70, "speed_km_per_s": 8.2, "lifetime_ps": 29, "percent_of_heat": 1.6}, {"branch": 2, "at": "q = (1/17, 0, 1/7)", "equivalent_wavevectors": 4, "frequency_cm-1": 37, "speed_km_per_s": 4.7, "lifetime_ps": 84, "percent_of_heat": 1.5}, {"branch": 2, "at": "q = (1/17, 0, 0)", "equivalent_wavevectors": 2, "frequency_cm-1": 34, "speed_km_per_s": 5.0, "lifetime_ps": 120, "percent_of_heat": 1.5}], "heat_capacity_weighted_anharmonic_linewidth_percent_of_frequency": 1.0, "cubic_forces_at_classical_thermal_displacements_percent_of_harmonic": 15, "four_phonon_percent_of_heat_carrying_phonons_scattering": 8, "tunnelling_percent_of_conductivity": 1}, "structure": {"cell": {"a": 2.887, "b": 6.184, "c": 6.99}, "sites": [["Mn", "2a", 0, 0, 0], ["Mn", "2b", 0.5, 0, 0.4695], ["O", "2a", 0, 0, 0.3043], ["O", "4e", 0.5, 0.1989, 0.9854], ["F", "2a", 0, 0, 0.6619]], "relaxed_in": "r²SCAN+U (U = 1.7 eV on Mn)", "starting_structure": "a calculated one from the Materials Project"}, "ground_state": {"method": "r²SCAN+U", "program": "dft", "energy_above_hull_meV_per_atom": 34, "magnetic_order": "antiferromagnetic"}, "notes_on_the_results": {"notes": ["The conductivity would be 10% higher without four-phonon scattering, and 3% lower in the relaxation-time approximation.", "Our own correction for the longest sound waves, which phono3py's mesh samples poorly, gives 9% of the conductivity.", "By the fitted force constants, the lowest optical mode at Γ is 110 cm⁻¹, with 72% of its kinetic energy on O (55% on O2 and 17% on O1) and 27% on F; and the lowest mode of the waves that double the cell, at the zone-boundary point q = (0, 0, 1), is 82 cm⁻¹, moving the atoms mostly along b, with 66% of its kinetic energy on Mn (34% on Mn2 and 31% on Mn1), 24% on O (19% on O2) and 11% on F. A mode can be low because its atoms are heavy, so these shares needn't show which atom is held most loosely.", "A separate calculation of its harmonic spectrum, by frozen waves, found no imaginary mode at its own wavevectors."]}, "run_times": {"this_property": ["Drawing of randomly displaced supercells: 2 s on 4 vCPUs (AMD EPYC).", "r²SCAN+U single point, 122 runs (spin-polarised): from 12 s (36 atoms, 18 k-points) to 3.1 min (60 atoms, 12 k-points) on 16 vCPUs (Intel Xeon), summing to 94 min.", "PBEsol+U single point, 6 runs (12 atoms, spin-polarised): from 5 s (40 k-points, light settings) to 22 s (72 k-points) on 4 vCPUs (Intel Xeon), summing to 70 s.", "PBEsol+U search for the lowest filling of the orbitals, 2 runs (12 atoms, spin-polarised, light settings): 24 s (45 k-points) and 39 s (20 k-points) on 4 vCPUs (Intel Xeon).", "PBEsol+U relaxation (12 atoms, 160 k-points, spin-polarised, 6 steps): 23 s on 16 vCPUs (Intel Xeon).", "PBEsol+U single point with band energies (12 atoms, 320 k-points, bands at 198 k-points, spin-polarised): 29 s on 16 vCPUs (Intel Xeon).", "PBEsol+U single point with band energies, 2 runs (12 atoms, 320 k-points, spin-polarised): 16 s (bands at 23 k-points) and 16 s (bands at 14 k-points) on 4 vCPUs (Intel Xeon).", "PBEsol+U DFPT permittivity and Born charges with their ground state (12 atoms, 192 k-points, further k-points of its own for the field's response, spin-polarised): 50 s on 16 vCPUs (Intel Xeon).", "phono3py and FourPhonon, phonon Boltzmann transport with three-phonon scattering and randomly sampled four-phonon processes, after a fit of force constants to given forces (6 atoms, 2,142 three-phonon q-points): 6.9 min on 16 vCPUs (AMD EPYC).", "Together these used 27 vCPU-hours."]}}